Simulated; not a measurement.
{"formula": "Sc2Ru3Cu", "space_group": "R-3m", "property": "plasma frequency and Fermi velocity", "method": {"name": "r²SCAN", "program": "The DFT code and BoltzTraP2 26.3.1", "known_error": "In our tests on 28 metals, its plasma frequencies missed the measured ones by 13% in the median and were mostly too high, most of all in the magnets Fe and FeSn, at 1.7 and 2.6 times the measured."}, "notes": ["BoltzTraP2 interpolated the bands from 580 irreducible k-points. The sums over the Fermi surface are at 300 K, without spin–orbit coupling. The plasma frequency is Drude's, unscreened. All electrons are taken to have one mean free path λ, which isn't calculated. Correlations that make electrons heavier are left out.", "These are the figures of the magnetic order that is given, and can change much with that order."], "caution": "The crystal's structure or ground state is in some doubt; see the notes after the results.", "values": {"plasma_frequency_eV": 4.05, "rms_fermi_velocity_1e5_m_per_s": 3.25, "resistivity_times_mean_free_path_1e-16_ohm_m2": 11.2, "lowest_plasma_frequency_eV": 3.27, "highest_plasma_frequency_eV": 4.39, "resistivity_times_mean_free_path_along_best_axis_1e-16_ohm_m2": 9.67, "resistivity_times_mean_free_path_along_worst_axis_1e-16_ohm_m2": 16.5, "spin_polarisation_of_current_percent": -13}, "structure": {"cell": {"a": 5.128, "c": 12.475}, "sites": [["Sc", "6c", 0, 0, 0.3776], ["Ru", "9d", 0.5, 0, 0.5], ["Cu", "3a", 0, 0, 0]], "relaxed_in": "r²SCAN", "starting_structure": "a calculated one from the Alexandria database"}, "ground_state": {"method": "r²SCAN", "program": "dft", "energy_above_hull_meV_per_atom": 55, "magnetic_order": "ferromagnetic", "kind_of_order_is_decided_in_this_method": false}, "notes_on_the_results": {"notes": ["The plasma frequency is 4.39 eV in the ab plane and 3.27 along c, with a root mean square of 4.05.", "The resistivity times λ is 9.67 × 10⁻¹⁶ Ω m² in the ab plane and 16.5 along c, with a harmonic mean of 11.2.", "The mean plasma frequency is 2.67 eV for the majority spin and 3.05 eV for the minority spin, which add in squares. In these sums the two spins have 0.65 and 0.29 states per eV and atom, with root-mean-square velocities of 2.57 and 4.41 × 10⁵ m/s. With one relaxation time, the current's spin polarisation is 13%, in favour of the minority spin.", "The remaining notes are on the crystal's structure and ground state.", "The magnetic order is undecided, since the lowest states are too close to rank with confidence. DFT often gives a metal weak moments that the real one lacks, so this one's may not be real.", "The ground state leaves out spin–orbit coupling, which is strong on Ru, and can change or remove the moments, and with them the order and any gap."]}, "run_times": {"this_property": ["r²SCAN single point with band energies, 5 runs (6 atoms, 1,024 k-points, spin-polarised): from 12 s (bands at 85 k-points) to 22 s (bands at 320 k-points) on 16 vCPUs (AMD EPYC), summing to 90 s.", "BoltzTraP2, band interpolation and Boltzmann transport, 3 runs (6 atoms, 17 bands): from 13 s (580 irreducible k-points) to 14 s (231 irreducible k-points) on 4 vCPUs (AMD EPYC), summing to 41 s.", "Together these used 27 vCPU-minutes."]}}